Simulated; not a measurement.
{"reaction": "Ti(OMe)4(PMe3) → Ti(OMe)4 + PMe3", "what": "Loss of PMe3 from tetramethoxo(trimethylphosphine)titanium as a neutral molecule, in the gas", "ligands": {"OMe": "methoxo", "PMe3": "trimethylphosphine"}, "about": "Each species is calculated as one uncharged molecule in vacuum, in its lowest form found, whatever its form in a real solid, liquid or vapour. Molecules are chosen to fill series, and some have never been made.", "series": ["Loss of PMe3 from M(OMe)4(PMe3) as a neutral molecule, in the gas", "Loss of L from Ti(OMe)4L as a neutral molecule, in the gas", "Loss of PMe3 from Ti(PMe3)Z4 as a neutral molecule, in the gas"], "method": {"program": "The DFT code, in Gaussian basis sets, with all electrons and scalar relativity (X2C).", "structures": "Shapes, conformers and spins were searched with the learned potential OrbMol-v2. The lowest few of each spin were then relaxed in PBE0-D3(BJ), which also gave the harmonic vibrations. That used x2c-TZVPPall on C and H, and the energies' basis on other atoms.", "energies": "Single points on those structures, each with a search for lower electronic states, in x2c-TZVPPall (quadruple zeta from K on) with added diffuse functions, and with no counterpoise correction. Open shells are unrestricted, and so is a singlet where that lowers it. Each species has the spin that is lowest in ωB97M-V, which is the main method. ωB97M(2) is a double hybrid.", "CCSD(T)": "On restricted Hartree–Fock orbitals, in x2c-TZVPPall, plus MP2's change on going to x2c-QZVPPall with added diffuse functions. Hf to Hg instead have cc-pwCVTZ-PP and cc-pwCVQZ-PP, with core potentials. The valence is correlated, with any shells just under it, and the rest is frozen. It isn't extrapolated to a complete basis.", "thermal_terms": "An ideal gas at 1 bar, of rigid rotors with PBE0-D3(BJ)'s unscaled harmonic vibrations. The entropy of modes under about 100 cm⁻¹ is damped by Grimme's formula. Only one conformer counts, so entropies and free energies of floppy molecules are rough. All the methods share these terms, and the spin–orbit shift.", "charges_and_bond_orders": "Intrinsic charges and spin populations come from the DFT code's own form of intrinsic atomic orbitals, and bond orders are Wiberg–Mayer indices in similar orbitals.", "spin_orbit_coupling": "Only degenerate radicals' first-order lowering is counted, from their PBE0 orbitals, or for a free atom from the DFT code's built-in PBE atom."}, "check_against_measurements": "This reaction counts as unchecked, as the check had too few cases like it. On 25 measured binding enthalpies of neutral ligands (mostly CO on transition metals, and amines and ethers on group 13), ωB97M-V is off by a mean of 13 kJ/mol (12%), and misses the marks that were set beforehand.", "check_of_the_search": "Of 139 random reactions that were searched again, with 2.5 times the effort and other random starts, 0 of 263 species and 2 of 32 saddles came out over 4 kJ/mol lower. The largest fall in a barrier was 41 kJ/mol (13%). The reaction enthalpies moved by a mean of 0.1 kJ/mol (0.04%). That leaves out 1 whose repeat hadn't ended.", "products_less_reactants": {"enthalpy_at_298_K_kJ_per_mol": {"ωB97M-V": 34.1, "PBE0-D3(BJ)": 38.0, "r²SCAN-D4": 36.3, "ωB97M(2)": 37.7, "CCSD(T)": 41.1}, "agreement": "The 5 values agree on its sign. They span 7 kJ/mol, or 20% of ωB97M-V's.", "its_parts_kJ_per_mol": {"ωB97M-V electronic energy": 38.5, "spin–orbit shift": 0.0, "PBE0-D3(BJ) zero-point energy": -3.9, "heating to 298 K": -0.4}, "PBE0-D3(BJ)_entropy_at_298_K_J_per_mol_K": 167, "ωB97M-V_Gibbs_energy_at_1_bar_kJ_per_mol": {"298 K": -16, "500 K": -49, "700 K": -82}, "D3(BJ)_dispersion's_part_of_PBE0's_value_kJ_per_mol": 27.2}, "the_broken_bond_in_PBE0-D3(BJ)": {"ligand": "PMe3", "distances_Å": {"Ti–P": 2.76}, "bond_order": 0.28, "relaxed_force_constant_N_per_m": 40, "ligand's_intrinsic_charge_e": 0.17, "ligand's_Bader_charge_e": 0.11, "electronic_energy_to_part_the_unrelaxed_fragments_kJ_per_mol": 77, "their_relaxation_afterwards_kJ_per_mol": {"the rest": -31, "the ligand": -4}}, "ceilings_on_the_rate": {"method": "A rough ceiling, as no path was searched: the equilibrium constant, times the rate at which the two products would rejoin if every collision of hard spheres 5 Å across did so, and at most kT/h. A barrier to rejoining, a change of spin or the need to line up makes the real rate lower, perhaps by powers of ten. It's the forward rate alone, in the high-pressure limit, so a small molecule at a reactor's pressure can be far slower, and a surface far faster. The rates aren't checked against measurements, and an error of 10 kJ/mol changes one 8-fold at 300 °C. The methods share their entropies, whose error can be tenfold too, and isn't in the spread.", "200 °C": "In every method it's at the cap that kT/h sets, 10^13.0 per s, so the energies don't limit it.", "300 °C": "In every method it's at the cap that kT/h sets, 10^13.1 per s, so the energies don't limit it.", "400 °C": "In every method it's at the cap that kT/h sets, 10^13.1 per s, so the energies don't limit it."}, "species": [{"species": "Ti(OMe)4(PMe3)", "name": "tetramethoxo(trimethylphosphine)titanium", "formula": "C7H21O4PTi", "spin": "singlet", "starts_relaxed": {"by the learned potential": 56, "by DFT, until clearly higher": 4}, "in_PBE0-D3(BJ)": {"bonds_to_the_centre": [{"ligand": "OMe", "count": 2, "distances_Å": {"Ti–O": 1.812}, "bond_order": 0.92, "relaxed_force_constant_N_per_m": 296, "ligand's_intrinsic_charge_e": -0.41}, {"ligand": "OMe", "count": 1, "distances_Å": {"Ti–O": 1.828}, "bond_order": 0.88, "relaxed_force_constant_N_per_m": 293, "ligand's_intrinsic_charge_e": -0.43}, {"ligand": "OMe", "count": 1, "distances_Å": {"Ti–O": 1.838}, "bond_order": 0.84, "relaxed_force_constant_N_per_m": 282, "ligand's_intrinsic_charge_e": -0.44}, {"ligand": "PMe3", "count": 1, "distances_Å": {"Ti–P": 2.76}, "bond_order": 0.28, "relaxed_force_constant_N_per_m": 40, "ligand's_intrinsic_charge_e": 0.17}], "angles_degrees": {"O–Ti–O": [99, 100, 116, 118], "O–Ti–P": [76, 79, 87, 173]}, "centre's_charge_e": {"intrinsic": 1.47, "Bader": 2.31}, "dipole_moment_D": 2.27, "highest_filled_level_eV": -6.51, "orbital_gap_eV": 5.9, "zero_point_energy_kJ_per_mol": 736.0, "entropy_at_298_K_J_per_mol_K": 670, "strongest_harmonic_infrared_bands_[cm⁻¹,km/mol]": [[590, 296], [618, 392], [1143, 585], [1187, 339], [2989, 262]], "atoms_Å": "Ti 0.000 0.000 0.000; C -0.817 1.321 2.637; O -0.887 0.832 1.344; H -0.274 2.275 2.670; H -0.311 0.618 3.310; H -1.824 1.499 3.029; C 0.992 -2.791 0.184; O 1.067 -1.421 0.431; H 0.081 -3.049 -0.369; H 1.856 -3.121 -0.403; H 0.992 -3.347 1.128; C 0.077 1.108 -2.759; O 0.524 1.009 -1.444; H -0.307 2.116 -2.958; H -0.723 0.388 -2.967; H 0.900 0.917 -3.458; C -2.757 -1.028 -0.574; O -1.387 -0.878 -0.756; H -3.007 -2.080 -0.404; H -3.104 -0.444 0.287; H -3.300 -0.690 -1.464; C 2.351 3.095 0.693; P 2.280 1.283 0.882; C 2.992 1.017 2.543; C 3.628 0.723 -0.207; H 2.014 3.345 -0.313; H 1.671 3.566 1.405; H 3.359 3.487 0.849; H 3.066 -0.056 2.723; H 3.982 1.468 2.640; H 2.331 1.443 3.298; H 3.738 -0.356 -0.097; H 3.345 0.933 -1.238; H 4.575 1.216 0.024"}}, {"species": "Ti(OMe)4", "name": "tetramethoxotitanium", "formula": "C4H12O4Ti", "spin": "singlet", "starts_relaxed": {"by the learned potential": 32, "by DFT, until clearly higher": 2}, "in_PBE0-D3(BJ)": {"bonds_to_the_centre": [{"ligand": "OMe", "count": 4, "distances_Å": {"Ti–O": 1.792}, "bond_order": 0.96, "relaxed_force_constant_N_per_m": 346, "ligand's_intrinsic_charge_e": -0.38}], "angles_degrees": {"O–Ti–O": [109, 110]}, "centre's_charge_e": {"intrinsic": 1.51, "Bader": 2.32}, "dipole_moment_D": 0.08, "highest_filled_level_eV": -7.65, "orbital_gap_eV": 7.07, "zero_point_energy_kJ_per_mol": 436.7, "entropy_at_298_K_J_per_mol_K": 522, "strongest_harmonic_infrared_bands_[cm⁻¹,km/mol]": [[644, 595], [1167, 660], [1192, 1171], [3005, 403], [3076, 275]], "atoms_Å": "Ti 0.000 0.000 0.000; C -1.435 -0.094 2.677; O -1.194 -0.239 1.314; H -0.596 0.398 3.181; H -2.335 0.509 2.838; H -1.592 -1.073 3.140; C 0.354 -2.254 -2.008; O 0.362 -1.560 -0.803; H 1.362 -2.606 -2.247; H 0.006 -1.621 -2.831; H -0.305 -3.126 -1.939; C -1.805 1.880 -1.556; O -0.682 1.138 -1.204; H -2.161 1.580 -2.547; H -1.558 2.946 -1.591; H -2.620 1.736 -0.839; C 2.861 0.397 0.924; O 1.514 0.661 0.696; H 3.149 -0.582 0.526; H 3.071 0.407 1.998; H 3.481 1.162 0.447"}}, {"species": "PMe3", "name": "trimethylphosphine", "formula": "C3H9P", "smiles": "CP(C)C", "spin": "singlet"}], "run_times": ["search over shapes, conformers and spins, with the learned potential OrbMol-v2, 3 runs (13 to 34 atoms): 17 to 650 s each on 4 vCPUs (AMD EPYC).", "PBE0-D3(BJ) relaxations and vibrations, in the DFT code (34 atoms): 483 s on 16 vCPUs (AMD EPYC).", "single points in four functionals, with PBE0's charges and bond orders, in the DFT code (34 atoms): 181 s on 16 vCPUs (AMD EPYC).", "PBE0-D3(BJ) relaxations and vibrations, in the DFT code (21 atoms): 201 s on 8 vCPUs (AMD EPYC).", "single points in four functionals, with PBE0's charges and bond orders, in the DFT code (21 atoms): 91 s on 8 vCPUs (AMD EPYC).", "PBE0-D3(BJ) relaxations and vibrations, in the DFT code (13 atoms): 23 s on 4 vCPUs (AMD EPYC).", "single points in four functionals, with PBE0's charges and bond orders, in the DFT code (13 atoms): 56 s on 4 vCPUs (AMD EPYC).", "CCSD(T) in a triple-zeta basis, and MP2 in a quadruple-zeta one, in the DFT code (34 atoms): 71 s on one H200.", "CCSD(T) in a triple-zeta basis, and MP2 in a quadruple-zeta one, in the DFT code (21 atoms): 356 s on 32 vCPUs (AMD EPYC).", "CCSD(T) in a triple-zeta basis, and MP2 in a quadruple-zeta one, in the DFT code (13 atoms): 18 s on 16 vCPUs (AMD EPYC).", "PBE0-D3(BJ) single points of the two unrelaxed fragments, in the DFT code (21 atoms): 12 s on 8 vCPUs (AMD EPYC)."]}